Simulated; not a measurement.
{"material": "amorphous Zr₅₀Bi₄₀Ti₁₀ oxide", "nominal_atomic_percent": {"Bi": 14.29, "O": 64.29, "Ti": 3.57, "Zr": 17.86}, "how_its_cells_were_made": "The learned potential PET-MAD-S 1.6 cooled 6 melts of about 98 atoms (starting temperature 3900 to 4100 K) at 85 to 260 K/ps, with its pressure corrected to DFT's, to 45% of their starting temperature, and then to 300 K in a few ps. VASP, in r²SCAN+rVV10 without spin, then relaxed each glass's atoms and volume at 0 K. Springs kept the hot anions from pairing. So fast a quench leaves more disorder than a real glass has, and the composition may really crystallise or unmix.", "cell": "Number 3 of 6. One cell's values scatter about the glass's.", "atoms_in_the_cell": {"Bi": 14, "O": 63, "Ti": 4, "Zr": 17}, "structure": {"method": "A learned potential's quench, last relaxed in r²SCAN+rVV10 by our DFT code.", "cubic_cell_side_angstrom": 11.272, "positions_angstrom": {"Bi": [[7.17, 10.61, 2.96], [10.88, 8.37, 3.15], [7.19, 0.27, 9.39], [9.92, 0.09, 5.2], [8.81, 9.04, 0.21], [6.08, 7.81, 7.64], [1.26, 3.61, 10.24], [3.16, 0.25, 4.13], [9.51, 3.28, 7.56], [5.06, 5.07, 4.3], [2.55, 5.23, 7.13], [0.72, 2.87, 4.65], [6.46, 6.23, 1.33], [8.56, 3.26, 10.97]], "O": [[4.28, 7.21, 8.53], [2.79, 11.04, 8.34], [9.64, 5.0, 5.87], [7.34, 7.99, 1.98], [7.58, 2.03, 1.09], [5.22, 10.76, 0.28], [8.84, 7.39, 10.31], [6.02, 9.7, 8.76], [5.28, 3.17, 6.85], [8.58, 7.63, 6.03], [2.72, 9.44, 4.75], [0.2, 2.21, 8.98], [4.8, 6.75, 2.87], [2.14, 1.93, 2.94], [4.43, 0.7, 5.9], [1.97, 1.73, 0.27], [9.84, 3.72, 3.29], [2.82, 5.32, 0.73], [4.26, 4.78, 9.65], [4.71, 7.68, 0.1], [3.01, 6.98, 4.6], [1.69, 5.57, 9.05], [6.65, 0.52, 7.26], [7.17, 5.63, 3.62], [9.16, 10.35, 9.75], [0.81, 10.61, 1.75], [9.05, 9.46, 3.65], [9.03, 1.39, 8.73], [2.28, 8.45, 7.25], [2.78, 4.55, 3.37], [6.82, 3.22, 9.71], [2.88, 10.2, 11.2], [7.94, 2.97, 6.15], [10.82, 1.11, 3.55], [1.58, 3.41, 6.82], [4.4, 2.09, 0.86], [2.92, 2.4, 9.08], [9.52, 6.72, 3.27], [10.92, 5.32, 11.17], [4.61, 9.55, 2.68], [8.44, 4.88, 1.13], [5.55, 0.91, 3.53], [0.18, 11.17, 7.92], [10.93, 8.21, 8.21], [11.26, 8.42, 5.34], [5.88, 7.01, 5.35], [6.62, 3.15, 4.04], [0.67, 6.3, 2.65], [5.0, 1.05, 9.21], [6.54, 9.28, 4.4], [10.35, 1.28, 0.07], [1.58, 7.97, 10.14], [5.01, 4.1, 2.22], [10.55, 2.04, 6.15], [7.95, 0.62, 4.59], [2.42, 8.28, 1.54], [0.59, 3.5, 1.59], [10.81, 8.31, 0.59], [1.7, 1.06, 5.56], [0.49, 10.43, 10.33], [4.85, 9.12, 6.45], [10.12, 5.75, 8.41], [0.99, 6.25, 6.2]], "Ti": [[1.21, 9.35, 0.49], [10.45, 0.46, 9.6], [1.77, 8.04, 5.62], [4.29, 9.31, 0.89]], "Zr": [[3.38, 6.55, 10.14], [5.99, 2.34, 2.17], [7.8, 7.62, 4.22], [0.37, 1.33, 1.64], [10.8, 6.88, 9.9], [2.64, 6.44, 2.46], [3.65, 0.75, 10.74], [6.32, 1.72, 5.62], [10.47, 5.1, 1.89], [4.72, 10.81, 7.54], [8.42, 4.2, 4.49], [4.59, 8.43, 4.42], [1.2, 9.47, 8.61], [1.6, 1.45, 7.63], [10.29, 6.81, 6.7], [5.04, 3.16, 8.8], [2.92, 3.41, 1.72]]}}, "density": {"method": "The volume that VASP's r²SCAN+rVV10 gave after the learned potential's quench.", "known_error": "It was 4% from the measured density (root mean square) in 45 oxide glasses and dense films.", "g_per_cm3": 6.58}, "thermal_conductivity": {"method": "Calculated by the harmonic theory of Allen and Feldman, in r²SCAN+rVV10 without spin, by our plane-wave PAW DFT code. That relaxed the cell's atoms again at its volume, to 0.003 eV/Å, and found its force constants by perturbation theory, at 500 eV and Γ. They were interpolated to 4×4×4 wavevectors, with the long-ranged forces of the Born charges. A mode's diffusivity sums its couplings to the others by the heat flux, and we gave that sum's delta function a Gaussian's standard deviation of 1 meV, which is four spacings of the lower half of the modes. The modes have Bose–Einstein statistics, and the structure is frozen at every temperature. Anharmonicity, the long free paths of sound waves, any electrons' heat and a film's interfaces are left out.", "known_error": "It usually reads low, and it failed its check on films. For about 55 bulk oxide glasses at room temperature, it gave a median 0.8 of the measured value, and 0.65 to 1.1 for eight in ten. About a quarter of those were measured as diffusivities, which we multiplied by our own heat capacities. For 19 oxide and nitride films the median was 0.8 too, but that range was 0.5 to 1.6, and it predicted the changes between one laboratory's films no better than assuming none. In–Zn and In–Ga–Zn oxides read 0.45 to 0.75, and no oxide of Hf or Zr could be checked. Other temperatures are nearly unchecked, and the cold values can be much lower still, as Si₃N₄'s was at 100 K.", "at_300_k_w_per_m_k": 0.753, "along_x_y_and_z_at_300_k_w_per_m_k": [0.76, 0.775, 0.724], "by_temperature_w_per_m_k": {"100 K": 0.372, "150 K": 0.519, "200 K": 0.626, "250 K": 0.701, "300 K": 0.753, "400 K": 0.817, "500 K": 0.851, "600 K": 0.872}}, "dielectric_response": {"method": "Perturbation theory in r²SCAN+rVV10 by our DFT code, on a shifted 2×2×2 mesh, with the ions' part from the harmonic modes at Γ. One soft mode can dominate that part in a cell.", "known_error": "These weren't themselves checked against measurements. In 356 oxide cells both constants were a median 2% above those of a method in VASP, whose static constant erred by about 25% against measured oxides. That one was 1.6 to 1.8 times too high for five of nine films with much La or Zr, and only 0.4 to 0.6 of the four highest measured constants, those of Nb₂O₅, SrTa₂O₆, LaLuO₃ and a bismuth borate.", "electronic_dielectric_constant": 5.0, "static_dielectric_constant": 35.1, "mean_born_charges_e": {"Bi": 4.19, "O": -2.67, "Ti": 5.04, "Zr": 5.24}}, "notes_on_the_results": {"remarks": ["1 of the 6 melts showed Bragg peaks at first, and ended amorphous only when cooled again, faster."]}, "run_times": ["r²SCAN+rVV10 relaxation, perturbation theory with a field and Allen–Feldman sums in our DFT code (98 atoms): 805 s on 16 vCPUs (AMD EPYC)."]}